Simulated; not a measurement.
{"formula": "FeOsZn", "space_group": "P4/nmm", "property": "relaxed structure and formation energy", "method": {"name": "r²SCAN", "program": "dft", "known_error": "On magnetic metals in our tests, it missed measured formation enthalpies by 0.08 eV per atom and volumes by 2% on average."}, "notes": ["A learned potential took the relaxation's first steps, and DFT finished it. No distortion of lower symmetry was looked for, except any that an order of spins or orbitals brings, so the crystal may be unstable against one.", "The values with spin–orbit coupling rest on a further run, with no atom moved and the spins started along c. All the others leave it out.", "The hull is built from a list of measured and predicted phases of these elements, in the same method. Most of those were relaxed by a learned potential and then loosely by DFT, which in a few left the potential's cell as it was.", "In our tests the cohesive energies of 22 transition metals missed by 0.4 eV per atom on average, and a compound carries its elements' errors in proportion.", "The states at the Fermi level are averaged over about 0.1 eV.", "Our list of phases has no other structure of this formula, so none was compared.", "r²SCAN puts the magnetic metals Cr, Fe and Co too low in energy beside many of their compounds, so one that has been made can seem unstable, most of all where that element is among its competing phases. In our tests, the formation energies of CoSb, Co₂P, Zr₂Co, HfCo₂, FeGe, FeSi and Cr₃Si lay about 0.1 to 0.2 eV per atom above measured ones, but those of Pt's alloys with Cr or Fe (CrPt₃, FePt, FePt₃ and Fe₃Pt) lay about as far below.", "r²SCAN can give a metal moments that are too large, or that the real one lacks, and can choose the wrong order."], "structure": {"origin_choice": 2, "cell": {"a": 2.69, "c": 11.146}, "sites": [["Fe", "2c", 0.25, 0.25, 0.2529], ["Os", "2c", 0.25, 0.25, 0.9193], ["Zn", "2c", 0.25, 0.25, 0.5858]], "relaxed_in": "r²SCAN", "before_relaxation": {"source": "a calculated one from the Alexandria database", "space_group": "P4/nmm", "origin_choice": 2, "cell": {"a": 2.683, "c": 10.894}, "sites": [["Fe", "2c", 0.25, 0.25, 0.2435], ["Os", "2c", 0.25, 0.25, 0.9033], ["Zn", "2c", 0.25, 0.25, 0.595]]}}, "values": {"formation_energy_eV_per_atom": 0.09, "energy_above_hull_meV_per_atom": 122, "cohesive_energy_eV_per_atom": 4.66, "band_gap_eV": 0.0, "states_at_fermi_level_per_eV_per_atom": 0.4, "unenhanced_sommerfeld_coefficient_mJ_per_K2_per_mol_of_atoms": 0.94, "density_g_per_cm3": 12.83, "volume_Å3_per_atom": 13.44, "magnetic_order": "antiferromagnetic", "kind_of_order_is_decided_in_this_method": true, "net_moment_μB_per_formula_unit": 0.0, "formation_energy_with_spin_orbit_eV_per_atom": 0.089, "band_gap_with_spin_orbit_eV": 0.0, "states_at_fermi_level_with_spin_orbit_per_eV_per_atom": 0.4, "dimensions_of_bonding": 3, "is_polar": false, "nearest_neighbours_Å": {"Fe–Zn": 2.62, "Os–Os": 2.62}, "neighbours": {"Fe": "4 Zn at 2.62 Å, 4 Fe at 2.69 Å and 4 Os at 2.70 Å [cuboctahedron]", "Os": "8 Os (4 at 2.62 and 4 at 2.69 Å) and 4 Fe at 2.70 Å [cuboctahedron]", "Zn": "4 Fe at 2.62 Å and 8 Zn (4 at 2.69 and 4 at 2.70 Å) [cuboctahedron]"}, "shortest_distances_of_other_pairs_Å": {"Os–Zn": 3.72}, "lowest_mixture_of_other_formulas": [{"formula": "OsZn6", "space_group": "Fm-3m", "share_of_atoms": 0.389, "formation_energy_eV_per_atom": -0.082, "structure_is_by_analogy": true}, {"formula": "Fe", "share_of_atoms": 0.333}, {"formula": "Os", "share_of_atoms": 0.278}], "energy_above_that_mixture_meV_per_atom": 122}, "notes_on_the_results": {"notes": ["The formation energy is relative to ferromagnetic bcc Fe, hcp Os and hcp Zn."]}, "run_times": {"relaxation_and_ground_state": ["The learned potential PET-OMat, first guess at the structure, which DFT may not use (6 atoms): 11 s on 4 vCPUs (AMD EPYC).", "r²SCAN single point, 8 runs: from 6 s (6 atoms, 600 k-points, light settings) to 29 s (6 atoms, 1,014 k-points, spin-polarised) on 4 vCPUs (AMD EPYC), summing to 2.5 min.", "r²SCAN single point, 6 runs (spin-polarised): from 12 s (12 atoms, 300 k-points, light settings) to 33 s (12 atoms, 616 k-points) on 16 vCPUs, summing to 2.1 min.", "r²SCAN relaxation, 3 runs (spin-polarised): from 31 s (12 atoms, 242 k-points, 6 steps) to 1.9 min (12 atoms, 256 k-points, 10 steps) on 16 vCPUs (AMD EPYC), summing to 3.1 min.", "r²SCAN relaxation (6 atoms, 484 k-points, 11 steps): 60 s on 4 vCPUs (AMD EPYC).", "r²SCAN single point with band energies (12 atoms, 676 k-points, bands at 155 k-points, spin-polarised): 19 s on 16 vCPUs (AMD EPYC).", "r²SCAN single point with density of states (12 atoms, 162 k-points, 1,296-point k-mesh for the density of states, spin-polarised): 34 s on 16 vCPUs (AMD EPYC).", "r²SCAN+SOC single point with density of states (12 atoms, 162 k-points, 1,296-point k-mesh for the density of states): 2.1 min on 16 vCPUs (AMD EPYC).", "Together these used 2.4 vCPU-hours."]}}